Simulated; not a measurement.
{"formula": "LiCaWF8", "space_group": "I-4", "property": "electric field gradients and quadrupole couplings", "method": {"name": "r²SCAN+U (U = 3 eV on W)", "program": "dft", "known_error": "In our tests on 74 crystals, none a known magnet or with a U, 83 quadrupole couplings lay typically 10% from the measured ones, but small ones can be far off, and in four salts with nearly degenerate d orbitals Fe's Mössbauer splittings were mostly 1.6 to 3 times too large."}, "notes": ["The gradients are for atoms at rest. Vzz is the tensor's principal value of largest size. A coupling is the size of eQVzz/h, for the isotope's tabulated quadrupole moment Q (Stone, IAEA, INDC(NDS)-0833, 2021). A site's number counts its element's sites in the structure's order.", "Spin–orbit coupling is left out, which can move the gradients at and beside W. In our tests it moved some heavy elements' by next to nothing, and Bi's in Bi₂Se₃ by over half.", "We haven't compared a gradient at W with measurement, so the known error doesn't cover it.", "The gradients are those of the magnetic state, whose order, uneven filling of the orbitals or slight distortion can give a site a gradient or an asymmetry that the structure's symmetry forbids. Where it makes a site's atoms differ, the largest is given. An NQR line leaves out the hyperfine field of that order, which would split it.", "The remaining notes are on the crystal's structure and ground state.", "The gap in r²SCAN+U may be too narrow, but a U on Mo or W can also open a gap in a crystal that is really a metal.", "The magnetic orders were compared without spin–orbit coupling, which is strong on W, and can change which is lowest.", "r²SCAN+U can choose the wrong magnetic order, or give one to a crystal that really has none.", "A U can give moments to a compound with one d electron that really has none, as it does the metal SrVO₃, and VO₂, whose ions really pair."], "caution": "The crystal's structure or ground state is in some doubt; see the notes after the results.", "values": {"sites": {"Li": {"Vzz_1e21_V_per_m2": 0.21, "asymmetry": 0.0, "Vzz_axis": "along c", "isotope": "7Li", "quadrupole_coupling_size_MHz": 0.205, "highest_NQR_line_MHz": 0.103}, "Ca": {"Vzz_1e21_V_per_m2": -1.74, "asymmetry": 0.0, "isotope": "43Ca", "quadrupole_coupling_size_MHz": 1.72, "highest_NQR_line_MHz": 0.368}, "W": {"Vzz_1e21_V_per_m2": 11.2, "asymmetry": 0.0}, "F1": {"Vzz_1e21_V_per_m2": 12.8, "asymmetry": 0.04}, "F2": {"Vzz_1e21_V_per_m2": 11.8, "asymmetry": 0.29}}}, "structure": {"cell": {"a": 5.066, "c": 10.379}, "sites": [["Li", "2a", 0, 0, 0], ["Ca", "2c", 0, 0.5, 0.25], ["W", "2b", 0, 0, 0.5], ["F", "8g", 0.1403, 0.193, 0.6496], ["F", "8g", 0.1877, 0.7137, 0.069]], "relaxed_in": "r²SCAN+U (U = 3 eV on W)", "starting_structure": "a calculated one, made by putting other elements into a structure from the Materials Project or the Crystallography Open Database and relaxing it with the learned potential PET-OMat"}, "ground_state": {"method": "r²SCAN+U", "program": "dft", "energy_above_hull_meV_per_atom": 14, "magnetic_order": "ferromagnetic", "kind_of_order_is_decided_in_this_method": false}, "notes_on_the_results": {"notes": ["The remaining notes are on the crystal's structure and ground state.", "The magnetic order is undecided, since the lowest states are too close to rank with confidence.", "The electrons with a U may settle in several states, and this is the lowest that a search found in this cell."]}, "run_times": {"this_property": ["r²SCAN+U single point with electric field gradients (11 atoms, 288 k-points, spin-polarised): 69 s on 4 vCPUs (Intel Xeon)."]}}